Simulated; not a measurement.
{"material": "amorphous HfSiO₄", "defect": "Cr in place of Si", "method": "These results are calculated by density functional theory, in the hybrid HSE06 unless a key names another functional. The film is modelled by 6 periodic cells, with no surface, which were chosen from 8 for a low energy, a wide gap and few dangling bonds. First the learned potential PET-MAD-S 1.6 quenched them from the melt at about 70 K/ps, with springs to keep hot anions from pairing. r²SCAN then aged each by keeping whichever of over 100 local disturbances lowered it, and r²SCAN+rVV10 relaxed it to zero stress. Plain r²SCAN then relaxed its atoms once more. Each site is a random Si atom of a cell. The film only relaxes about the defect, and isn't melted or annealed with it, so an impurity that was there during growth may be bonded otherwise. Our plane-wave PAW DFT code relaxed each charge at fixed volume and spin, first in r²SCAN (500 eV) from distorted starts and from the neighbouring charges' structures, and then in HSE06 (450 eV) from the best of those, and at some sites also from the bond that two holes make in the cell with nothing added, at Γ. Spin–orbit coupling and zero-point motion are left out. Charged cells have Kumagai and Oba's correction, and vertical levels that of Gake et al., both in our own code, with the film's dielectric constants from perturbation theory in r²SCAN, at Γ in one to three of its cells. A carrier that is trapped away from the defect gets a point charge of its own, even in a neutral cell. Where such a neutral has one pair and no spin, the defect's point charge is shifted by the dipole of the ions' moves. With a distant carrier the correction is rough, and can be off by more than the error stated below.", "known_error": "In our tests, mostly on vacancies, H and main-group guests in oxides and nitrides, a site's thermodynamic level in HSE06 moved by 0.05 eV in VASP at the same structures (root mean square), by 0.2 in a cell four times as large, and by 0.2 with 60% more starts, which moved a mean of six sites by 0.1. Most hardly moved, and a few by 1 eV or more. Those starts moved HSE06's vertical levels by 0.4 eV, and formation energies in both HSE06 and r²SCAN by 0.2, apart from two sites in Si₃N₄. Where we compared them, HSE06's gaps of such cells lay from about 1.5 eV under measured ones (SiO₂ and AlN) to about 1 over (Nb₂O₅), so whether a level near an edge is in a real film's gap isn't settled.", "check_against_measurements": "In HSE06, eleven vertical levels in amorphous oxides were 0.9 eV from measured absorption, photoemission and detrapping energies (root mean square), which misses our bar of 0.6, though an absorption also has the attraction that these leave out. The error in a change was 1.2 eV, against 2.1 for predicting none. HSE06's thermodynamic levels in two silicate glasses failed against redox potentials in melts: under 80% of pairs were in order, and changes were worse than predicting none. A melt compensates each charge and these cells don't, and the errors follow the defect's charge, by about 1 eV for each unit.", "definitions": "A level is the Fermi level at which two relaxed charges are equal in energy, whatever barrier lies between them. A vertical level keeps the atoms of its first charge, and has no attraction between electron and hole. Each method's edges are its own highest filled and lowest empty levels of the same cell with nothing added. They can be tail states, and they and the film's own traps can lie on the miscoordinated atoms that a fast quench leaves. U is the level at which a charge gains an electron less that at which it loses one. It is given only at sites where every carrier is on or beside the defect, and the spin on the Cr changes in both steps with no bond between anions made or broken, so its mean needn't be the difference of the mean levels. A carrier counts as spread if under about half of it lies in a sphere of 15 atoms' volume. So small a cell can't hold a shallow, hydrogen-like state. A state with no unpaired electron is spin-restricted. Each method has its own state of each charge, which is the lowest that it found before any correction, except that one with a spread carrier has to be 0.7 eV lower to count, and one with a carrier trapped elsewhere 0.5 eV. Charges that weren't tried can be lower, as the film itself can trap further carriers. A bond is any contact within 0.45 Å of the covalent radii's sum that no third atom bridges at over 80°. But two cations, or two anions, that have two N or O neighbours in common count as bonded only if they share a filled orbital near the gap. Formation energies have the Fermi level at the method's own valence edge, and exchange atoms with bcc Cr and Si. They leave out what the glass itself gained, where undoing the defect shows a gain. If the Cr held all the change, its formal valence would be the charge plus 4. An atom's spin or share is that in its Voronoi cell. Where a state lists contacts between the film's cations, two that have an N or O neighbour in common appear only if they share a filled orbital near the gap. A real bond can be missing from that list.", "charges_tried": ["+2", "+1", "0", "−1", "−2"], "site": "6 of 6", "place_angstrom": [2.98, 1.28, 2.51], "bonds_of_the_Si_that_was_there_in_r2scan": "O at 1.59, O at 1.61, O at 1.63, O at 1.65 Å", "the_host_cells_atoms_by_number_of_bonds_in_r2scan": {"Hf": {"5": 3, "6": 12, "7": 3}, "O": {"2": 36, "3": 36}, "Si": {"4": 18}}, "structure_before_relaxing_made_from_the_r2scan_host": {"lattice_angstrom": [[11.503, -0.005, 0.246], [-0.005, 11.708, -0.087], [0.246, -0.087, 11.244]], "positions_angstrom": {"Hf1": [4.73, 9.12, 5.4], "Hf2": [11.22, 11.03, 1.56], "Hf3": [3.26, 10.63, 8.06], "Hf4": [6.1, 2.56, 10.02], "Hf5": [11.15, 4.14, 5.41], "Hf6": [0.31, 0.24, 9.45], "Hf7": [7.0, 9.18, 3.42], "Hf8": [7.96, 3.81, 1.02], "Hf9": [5.01, 0.48, 4.88], "Hf10": [8.44, 10.36, 5.98], "Hf11": [10.75, 2.57, 1.66], "Hf12": [3.76, 6.9, 3.51], "Hf13": [0.2, 5.58, 2.58], "Hf14": [6.19, 4.19, 4.73], "Hf15": [1.15, 3.53, 7.86], "Hf16": [9.31, 4.44, 9.1], "Hf17": [8.78, 1.14, 3.91], "Hf18": [2.84, 3.65, 4.81], "O19": [5.08, 11.12, 8.54], "O20": [7.39, 2.62, 5.31], "O21": [8.07, 10.08, 10.47], "O22": [9.92, 3.2, 11.4], "O23": [4.56, 1.51, 2.3], "O24": [4.51, 2.45, 4.93], "O25": [8.38, 10.76, 4.04], "O26": [1.13, 10.72, 4.95], "O27": [1.14, 11.14, 7.56], "O28": [5.47, 7.88, 3.83], "O29": [8.85, 7.53, 6.06], "O30": [4.18, 7.17, 1.52], "O31": [2.45, 2.82, 10.64], "O32": [10.13, 10.99, 9.15], "O33": [10.37, 10.15, 6.42], "O34": [10.85, 6.95, 7.58], "O35": [1.98, 6.53, 2.33], "O36": [0.61, 4.25, 0.92], "O37": [5.68, 4.45, 6.58], "O38": [0.27, 2.0, 8.65], "O39": [9.81, 2.66, 5.28], "O40": [4.0, 8.75, 7.37], "O41": [4.64, 1.43, 10.72], "O42": [2.02, 6.72, 7.61], "O43": [6.63, 2.12, 0.71], "O44": [2.31, 2.56, 3.18], "O45": [0.53, 8.11, 9.31], "O46": [8.84, 2.58, 2.45], "O47": [6.76, 9.24, 5.72], "O48": [8.51, 5.93, 8.13], "O49": [2.34, 0.88, 1.07], "O50": [6.34, 3.58, 2.67], "O51": [1.36, 5.11, 4.4], "O52": [9.48, 10.23, 1.32], "O53": [10.56, 0.79, 2.93], "O54": [6.78, 1.02, 3.3], "O55": [6.97, 9.44, 1.51], "O56": [10.72, 6.71, 1.57], "O57": [3.85, 10.98, 6.02], "O58": [3.78, 7.14, 5.62], "O59": [7.65, 5.52, 4.67], "O60": [10.01, 5.72, 10.44], "O61": [7.64, 3.94, 10.27], "O62": [2.98, 5.41, 11.24], "O63": [4.44, 6.16, 8.07], "O64": [8.8, 0.68, 6.1], "O65": [1.87, 8.01, 0.22], "O66": [6.29, 0.24, 6.39], "O67": [1.07, 8.8, 6.71], "O68": [2.98, 0.01, 3.55], "O69": [2.47, 0.39, 9.62], "O70": [3.12, 4.03, 7.05], "O71": [11.27, 0.98, 0.4], "O72": [0.74, 10.19, 10.8], "O73": [3.01, 9.03, 3.99], "O74": [6.84, 1.36, 8.74], "O75": [4.89, 3.74, 9.03], "O76": [7.73, 10.74, 7.99], "O77": [4.26, 5.01, 4.05], "O78": [1.16, 2.95, 5.82], "O79": [8.34, 5.67, 1.42], "O80": [8.46, 7.83, 3.58], "O81": [10.28, 5.95, 4.47], "O82": [1.17, 4.69, 9.47], "O83": [10.96, 4.36, 7.49], "O84": [5.42, 10.47, 3.91], "O85": [8.8, 7.98, 0.19], "O86": [8.98, 8.61, 8.41], "O87": [11.08, 3.72, 3.33], "O88": [8.7, 2.96, 7.78], "O89": [1.09, 10.15, 2.43], "O90": [2.82, 9.36, 9.46], "Si91": [8.6, 2.3, 6.36], "Si92": [3.53, 7.18, 7.22], "Si93": [1.56, 8.88, 10.3], "Si94": [0.46, 10.25, 6.33], "Si95": [6.07, 2.03, 2.23], "Si96": [6.41, 0.03, 7.99], "Si97": [2.75, 6.85, 0.89], "Si98": [9.26, 7.24, 7.6], "Si99": [3.07, 1.34, 10.81], "Si100": [0.71, 7.64, 7.78], "Si101": [1.84, 4.31, 10.87], "Si102": [9.43, 6.55, 0.59], "Si103": [4.55, 4.57, 7.71], "Si104": [8.79, 6.67, 4.64], "Si105": [8.82, 10.08, 9.07], "Si106": [8.27, 9.43, 0.6], "Si107": [2.06, 10.32, 3.7], "Cr108": [2.98, 1.28, 2.51]}}, "gap_in_hse06_ev": 5.85, "gap_in_r2scan_ev": 4.68, "levels": [{"charges": "+2/+1", "above_valence_edge_in_hse06_ev": 1.2, "below_conduction_edge_in_hse06_ev": 4.65, "above_valence_edge_in_r2scan_ev": -0.15, "notes_on_hse06": ["Here a carrier lies mainly on the film's atoms beyond the defect's first neighbours at charge +2, in a trap that the film has anyway or that the defect made."]}, {"charges": "+1/0", "above_valence_edge_in_hse06_ev": 1.46, "below_conduction_edge_in_hse06_ev": 4.39, "above_valence_edge_in_r2scan_ev": 1.13}, {"charges": "0/−1", "above_valence_edge_in_hse06_ev": 2.69, "below_conduction_edge_in_hse06_ev": 3.17, "above_valence_edge_in_r2scan_ev": 2.2}, {"charges": "−1/−2", "above_valence_edge_in_hse06_ev": 4.13, "below_conduction_edge_in_hse06_ev": 1.73, "above_valence_edge_in_r2scan_ev": 3.52}], "vertical_levels": [{"from_charge": "+1", "to_charge": "0", "above_valence_edge_in_hse06_ev": 2.94, "below_conduction_edge_in_hse06_ev": 2.92}, {"from_charge": "0", "to_charge": "+1", "above_valence_edge_in_hse06_ev": -0.31, "below_conduction_edge_in_hse06_ev": 6.16, "notes_on_hse06": ["Here it lies within the valence band."]}, {"from_charge": "0", "to_charge": "−1", "above_valence_edge_in_hse06_ev": 4.61, "below_conduction_edge_in_hse06_ev": 1.25}, {"from_charge": "−1", "to_charge": "0", "above_valence_edge_in_hse06_ev": 0.85, "below_conduction_edge_in_hse06_ev": 5.0}, {"from_charge": "−1", "to_charge": "−2", "above_valence_edge_in_hse06_ev": 5.81, "below_conduction_edge_in_hse06_ev": 0.04}, {"from_charge": "−2", "to_charge": "−1", "above_valence_edge_in_hse06_ev": 2.38, "below_conduction_edge_in_hse06_ev": 3.48}], "u_by_charge_in_hse06_ev": {"0": 1.22, "−1": 1.44}, "states_in_hse06": [{"charge": "+2", "unpaired_electrons": 2, "carriers": "some trapped elsewhere in the film", "lowest_of_the_charges_tried_at_fermi_levels": "below 1.20 eV", "formation_energy_in_r2scan_ev": 2.46, "correction_included_in_hse06_ev": 0.78, "bonds_of_the_added_Cr": "O at 1.73, O at 1.74, O at 1.74, O at 1.87, O at 2.34 Å", "new_bonds_between_anions": ["O79–O87 at 1.45 Å"], "atoms_with_most_spin": [{"atom": "Cr108", "spin": 1.86}], "trapped_pairs": [{"what": "two holes, in a new bond", "mainly_on": [{"atom": "O79", "from_the_added_atom_angstrom": 5.6, "bonds": "O at 1.46, Hf at 2.13, Hf at 2.37, Hf at 2.43 Å"}, {"atom": "O87", "from_the_added_atom_angstrom": 4.4, "bonds": "O at 1.46, Hf at 2.14, Hf at 2.17, Hf at 2.28 Å"}]}], "other_minima": [{"uncorrected_energy_over_this_in_hse06_ev": 0.91, "unpaired_electrons": 2}, {"uncorrected_energy_over_this_in_hse06_ev": 1.21, "unpaired_electrons": 0, "carriers": "on or beside the defect"}], "unpaired_electrons_tried_in_either_method": [0, 2], "starts": {"HSE06": 3, "r²SCAN": 17}, "largest_force_ev_per_angstrom": 0.029, "relaxed_positions_of_atoms_that_moved_over_0.15_angstrom": {"Hf2": [11.48, 11.07, 1.5], "Hf4": [6.26, 2.57, 9.99], "Hf5": [11.05, 4.05, 5.58], "Hf7": [7.01, 9.4, 3.39], "Hf8": [8.08, 3.86, 1.09], "Hf9": [5.35, 0.67, 5.15], "Hf10": [8.38, 10.5, 6.08], "Hf11": [10.84, 2.55, 1.49], "Hf12": [3.8, 7.06, 3.35], "Hf14": [5.88, 4.12, 4.66], "Hf15": [1.11, 3.39, 8.07], "Hf16": [9.58, 3.87, 9.23], "Hf17": [9.02, 1.0, 3.77], "Hf18": [2.78, 3.77, 4.67], "O19": [5.12, 11.04, 8.77], "O20": [6.75, 2.53, 5.74], "O21": [8.14, 9.62, 10.62], "O22": [10.02, 3.35, 11.24], "O23": [4.72, 1.49, 1.98], "O24": [4.29, 2.26, 4.46], "O25": [8.59, 10.7, 4.07], "O28": [5.46, 8.14, 3.57], "O29": [8.62, 7.05, 6.56], "O30": [4.07, 7.18, 1.36], "O31": [2.0, 2.87, 10.55], "O32": [10.07, 10.89, 9.3], "O34": [11.05, 6.79, 7.43], "O36": [0.52, 4.41, 1.01], "O37": [4.39, 4.2, 6.13], "O38": [-0.16, 2.0, 8.72], "O39": [9.36, 2.9, 5.18], "O41": [4.47, 1.98, 10.57], "O42": [2.21, 6.72, 7.43], "O43": [6.76, 2.22, 0.73], "O44": [2.15, 2.78, 3.04], "O45": [0.66, 8.05, 9.16], "O46": [8.93, 2.19, 2.11], "O47": [6.89, 9.22, 5.54], "O48": [9.14, 5.73, 8.89], "O50": [6.46, 3.55, 2.77], "O51": [1.15, 5.07, 4.38], "O52": [9.69, 10.39, 1.26], "O53": [10.86, 0.83, 2.92], "O54": [6.91, 1.15, 3.47], "O55": [7.06, 10.6, 1.75], "O56": [10.41, 7.07, 2.24], "O57": [4.04, 11.13, 6.14], "O58": [4.06, 7.18, 5.5], "O59": [7.35, 5.31, 5.05], "O60": [8.34, 5.7, 12.88], "O61": [7.77, 3.9, 10.37], "O62": [2.73, 5.49, 11.05], "O63": [4.63, 6.09, 7.9], "O64": [8.76, 0.79, 5.92], "O66": [6.55, 0.02, 6.72], "O69": [2.45, 0.54, 9.52], "O70": [2.99, 3.93, 8.24], "O74": [7.09, 1.01, 9.19], "O75": [5.6, 3.68, 8.49], "O76": [7.76, 10.34, 8.19], "O77": [4.17, 5.08, 3.76], "O78": [1.35, 3.11, 6.01], "O79": [9.89, 4.4, 2.63], "O80": [8.35, 7.4, 3.86], "O81": [10.09, 5.71, 4.85], "O82": [0.55, 4.68, 9.57], "O83": [10.88, 4.16, 7.52], "O84": [5.54, 10.71, 4.04], "O85": [8.09, 8.4, 1.68], "O86": [9.35, 8.37, 8.68], "O87": [10.89, 3.62, 3.34], "O88": [8.55, 2.87, 7.79], "Si91": [8.29, 2.34, 6.32], "Si92": [3.74, 7.17, 7.1], "Si96": [6.55, -0.22, 8.34], "Si97": [2.6, 6.86, 0.81], "Si98": [9.51, 6.95, 7.93], "Si99": [2.96, 1.53, 10.76], "Si100": [0.86, 7.58, 7.63], "Si101": [1.54, 4.42, 10.82], "Si102": [8.81, 7.05, 2.27], "Si103": [4.42, 4.47, 7.77], "Si104": [8.6, 6.34, 5.11], "Si105": [8.93, 9.79, 9.24], "Si106": [8.21, 9.88, 0.92], "Cr108": [3.12, 1.4, 2.62]}}, {"charge": "+1", "unpaired_electrons": 1, "carriers": "on or beside the defect", "lowest_of_the_charges_tried_at_fermi_levels": "above 1.20 eV and below 1.46 eV", "formation_energy_in_r2scan_ev": 2.3, "correction_included_in_hse06_ev": 0.18, "bonds_of_the_added_Cr": "O at 1.56, O at 1.76, O at 1.78, O at 1.79, O at 2.14 Å", "atoms_with_most_spin": [{"atom": "Cr108", "spin": 1.04}, {"atom": "O44", "spin": -0.13, "from_the_added_atom_angstrom": 1.6, "bonds": "Cr at 1.56, Hf at 2.56 Å"}], "other_minima": [{"uncorrected_energy_over_this_in_hse06_ev": 1.98, "unpaired_electrons": 1, "carriers": "some trapped elsewhere in the film"}], "unpaired_electrons_tried_in_either_method": [1], "starts": {"HSE06": 2, "r²SCAN": 10}, "largest_force_ev_per_angstrom": 0.03, "relaxed_positions_of_atoms_that_moved_over_0.15_angstrom": {"Hf9": [4.84, 0.46, 4.93], "Hf11": [10.8, 2.53, 1.79], "Hf14": [6.29, 4.53, 4.57], "Hf15": [0.98, 3.48, 7.95], "Hf16": [9.16, 4.62, 8.9], "Hf17": [8.6, 1.17, 3.85], "Hf18": [2.95, 3.9, 5.16], "O20": [7.26, 2.88, 5.21], "O22": [10.07, 3.19, 11.53], "O23": [4.29, 2.32, 2.03], "O24": [3.66, 2.14, 4.49], "O25": [8.26, 10.82, 3.97], "O29": [9.05, 7.86, 6.01], "O31": [2.52, 2.73, 10.84], "O33": [10.42, 10.4, 6.39], "O37": [5.03, 4.22, 6.15], "O41": [4.74, 1.41, 10.57], "O43": [6.59, 2.3, 0.76], "O44": [1.52, 2.15, 2.75], "O48": [8.4, 6.15, 7.95], "O49": [2.66, 0.62, 1.06], "O50": [6.41, 3.82, 2.69], "O53": [10.41, 0.73, 2.98], "O54": [6.4, 1.22, 3.31], "O59": [7.71, 5.81, 4.84], "O64": [8.5, 0.77, 5.98], "O66": [6.01, 0.61, 6.53], "O68": [3.08, -0.12, 3.51], "O70": [2.95, 3.99, 7.3], "O71": [11.39, 0.93, 0.54], "O74": [7.05, 1.2, 8.92], "O75": [5.15, 3.67, 8.82], "O76": [7.76, 10.76, 7.84], "O80": [8.52, 7.99, 3.56], "O81": [10.34, 6.09, 4.49], "O82": [1.18, 4.55, 9.59], "O83": [10.81, 4.31, 7.52], "O86": [9.12, 8.75, 8.4], "O87": [10.97, 3.83, 3.38], "O88": [8.4, 3.13, 7.67], "Si91": [8.43, 2.41, 6.27], "Si95": [5.89, 2.33, 2.23], "Si98": [9.31, 7.4, 7.56], "Si99": [3.2, 1.26, 10.85], "Si104": [8.91, 6.9, 4.64], "Cr108": [2.9, 1.42, 2.62]}}, {"charge": "0", "unpaired_electrons": 2, "carriers": "on or beside the defect", "lowest_of_the_charges_tried_at_fermi_levels": "above 1.46 eV and below 2.69 eV", "formation_energy_in_r2scan_ev": 3.43, "bonds_of_the_added_Cr": "O at 1.65, O at 1.77, O at 1.77, O at 1.81 Å", "atoms_with_most_spin": [{"atom": "Cr108", "spin": 1.84}], "unpaired_electrons_tried_in_either_method": [0, 2], "starts": {"HSE06": 1, "r²SCAN": 12}, "largest_force_ev_per_angstrom": 0.041, "relaxed_positions_of_atoms_that_moved_over_0.15_angstrom": {"Hf18": [2.91, 3.74, 4.96], "O23": [4.64, 1.35, 2.44], "O31": [2.4, 2.92, 10.34], "O34": [10.81, 6.92, 7.72], "O44": [2.29, 2.73, 3.22], "O49": [2.2, 1.07, 0.91], "O74": [6.76, 1.43, 8.62], "O82": [1.0, 4.78, 9.45], "Si99": [3.02, 1.45, 10.68]}}, {"charge": "−1", "unpaired_electrons": 3, "carriers": "on or beside the defect", "lowest_of_the_charges_tried_at_fermi_levels": "above 2.69 eV and below 4.13 eV", "formation_energy_in_r2scan_ev": 5.63, "correction_included_in_hse06_ev": 0.03, "bonds_of_the_added_Cr": "O at 1.78, O at 1.85, O at 1.89, O at 1.92 Å", "atoms_with_most_spin": [{"atom": "Cr108", "spin": 2.75}], "unpaired_electrons_tried_in_either_method": [1, 3], "starts": {"HSE06": 1, "r²SCAN": 15}, "largest_force_ev_per_angstrom": 0.023, "relaxed_positions_of_atoms_that_moved_over_0.15_angstrom": {"Hf9": [4.94, 0.49, 4.71], "Hf10": [8.33, 10.45, 6.01], "Hf16": [9.47, 4.37, 9.2], "O23": [4.62, 1.26, 2.46], "O26": [0.94, 10.52, 4.88], "O29": [8.85, 7.33, 6.13], "O31": [2.34, 3.13, 10.02], "O34": [10.79, 6.91, 7.81], "O38": [0.12, 2.0, 8.62], "O41": [4.47, 1.71, 10.71], "O48": [8.51, 5.8, 8.24], "O49": [1.92, 1.51, 0.75], "O60": [9.89, 5.76, 10.53], "O62": [2.76, 5.62, 11.03], "O65": [1.92, 8.21, 0.33], "O67": [0.92, 8.72, 6.73], "O68": [3.01, 0.05, 3.94], "O69": [2.4, 0.58, 9.43], "O71": [10.97, 0.89, 0.3], "O74": [6.76, 1.42, 8.62], "O75": [5.04, 3.89, 9.05], "O82": [0.74, 4.84, 9.4], "O85": [8.66, 7.93, 0.34], "O86": [8.82, 8.53, 8.45], "O89": [1.37, 10.57, 2.33], "O90": [2.89, 9.49, 9.49], "Si94": [0.33, 10.16, 6.32], "Si98": [9.19, 7.13, 7.69], "Si99": [2.9, 1.66, 10.57], "Si101": [1.64, 4.5, 10.68], "Si102": [9.33, 6.52, 0.7], "Cr108": [2.77, 1.17, 2.41]}}, {"charge": "−2", "unpaired_electrons": 4, "carriers": "on or beside the defect", "lowest_of_the_charges_tried_at_fermi_levels": "above 4.13 eV", "formation_energy_in_r2scan_ev": 9.15, "correction_included_in_hse06_ev": 0.33, "bonds_of_the_added_Cr": "O at 1.91, O at 1.99, O at 1.99, O at 2.25, O at 2.34 Å", "atoms_with_most_spin": [{"atom": "Cr108", "spin": 3.67}], "unpaired_electrons_tried_in_either_method": [0, 2, 4], "starts": {"HSE06": 1, "r²SCAN": 14}, "largest_force_ev_per_angstrom": 0.032, "relaxed_positions_of_atoms_that_moved_over_0.15_angstrom": {"Hf8": [8.04, 3.64, 1.07], "Hf9": [4.91, 0.54, 4.66], "Hf10": [8.27, 10.52, 6.04], "Hf11": [10.98, 2.51, 1.51], "Hf16": [9.57, 4.35, 9.27], "Hf17": [8.99, 1.1, 3.91], "O20": [7.28, 2.79, 5.72], "O22": [10.06, 3.24, 11.34], "O23": [4.71, 1.22, 2.61], "O24": [4.6, 2.54, 5.05], "O26": [0.87, 10.49, 4.84], "O27": [1.07, 11.01, 7.48], "O29": [8.91, 7.26, 6.17], "O31": [2.32, 3.22, 9.96], "O32": [10.13, 10.78, 9.11], "O33": [10.19, 10.17, 6.47], "O34": [10.74, 6.89, 8.0], "O37": [5.53, 4.76, 6.54], "O40": [3.74, 8.8, 7.31], "O41": [4.38, 1.81, 10.79], "O42": [1.92, 6.65, 7.48], "O44": [2.42, 2.8, 3.14], "O45": [0.83, 8.18, 9.31], "O46": [9.03, 2.39, 2.32], "O48": [8.51, 5.73, 8.29], "O49": [1.65, 1.64, 0.65], "O52": [9.66, 9.98, 1.37], "O53": [10.75, 0.71, 2.93], "O54": [7.0, 1.09, 3.44], "O55": [7.04, 9.71, 1.67], "O60": [9.84, 5.8, 10.6], "O61": [7.75, 3.79, 10.35], "O62": [2.68, 5.71, 10.94], "O63": [4.32, 6.31, 8.14], "O65": [1.94, 8.27, 0.35], "O66": [6.38, 0.12, 6.36], "O67": [0.76, 8.65, 6.63], "O68": [2.97, 0.09, 4.05], "O69": [2.4, 0.63, 9.41], "O70": [3.12, 4.06, 7.29], "O71": [10.82, 0.78, 0.27], "O72": [0.87, 10.31, 10.71], "O74": [6.73, 1.46, 8.69], "O75": [5.11, 3.97, 9.08], "O76": [7.69, 10.79, 8.13], "O79": [8.35, 5.48, 1.64], "O82": [0.59, 4.8, 9.38], "O85": [8.48, 7.85, 0.51], "O86": [8.74, 8.49, 8.46], "O87": [11.17, 3.64, 3.23], "O88": [8.95, 2.87, 7.91], "O89": [1.49, 10.63, 2.29], "O90": [3.06, 9.57, 9.58], "Si93": [1.77, 9.03, 10.3], "Si94": [0.28, 10.15, 6.29], "Si98": [9.16, 7.08, 7.75], "Si99": [2.82, 1.74, 10.56], "Si101": [1.58, 4.56, 10.62], "Si102": [9.3, 6.49, 0.79], "Si103": [4.54, 4.72, 7.78], "Cr108": [2.48, 1.05, 2.37]}}]}